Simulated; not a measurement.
{"formula": "C10H10N4O6Zn", "space_group": "P2_1/c", "property": "band gap", "method": {"name": "HSE06, without phonons or spin–orbit coupling, but for the values that name the coupling", "program": "dft", "known_error": "In our tests on crystals of molecules or rare-gas atoms, HSE06's gap was 2 to 4.6 eV narrower than our G₀W₀'s and 3.8 narrower than one measured band gap, though 0.3 above one edge of absorption."}, "notes": ["HSE06's band edges were sought on its k-mesh, at points where the ground state's bands lie at or near their edges, and where its own levels pointed to a narrower gap. So a place that symmetry doesn't fix is usually taken from those bands, and is only rough.", "Coordinates of k are in the reciprocal axes of the conventional cell."], "values": {"band_gap_eV": 4.1, "gap_type": "direct", "valence_top_at": "near k = (0.5, 0.33, 0)", "conduction_bottom_at": "near k = (0.5, 0.33, 0)", "least_direct_gap_eV": 4.1, "band_gap_with_spin_orbit_eV": 4.1}, "structure": {"cell": {"a": 5.167, "b": 11.639, "c": 9.521, "beta": 103.78}, "sites": [["Zn", "2a", 0, 0, 0], ["C", "4e", 0.0032, 0.2332, 0.0974], ["C", "4e", 0.0562, 0.1498, 0.6157], ["C", "4e", 0.1857, 0.6704, 0.3288], ["C", "4e", 0.2259, 0.103, 0.5394], ["C", "4e", 0.3306, 0.1751, 0.4503], ["O", "4e", 0.2141, 0.5632, 0.3548], ["O", "4e", 0.2982, 0.7265, 0.25], ["O", "4e", 0.3294, 0.5391, 0.6829], ["N", "4e", 0.1164, 0.1694, 0.0125], ["N", "4e", 0.279, 0.2129, 0.9383], ["H", "4e", 0.0335, 0.5989, 0.8135], ["H", "4e", 0.2774, 0.0127, 0.5484], ["H", "4e", 0.3544, 0.6217, 0.6984], ["H", "4e", 0.4608, 0.1454, 0.3837], ["H", "4e", 0.4987, 0.508, 0.669]], "relaxed_in": "r²SCAN+rVV10", "starting_structure": "a measured one from the Crystallography Open Database"}, "ground_state": {"method": "r²SCAN+rVV10", "program": "dft", "energy_above_hull_meV_per_atom": 236, "band_gap_eV": 2.71, "magnetic_order": "none"}, "notes_on_the_results": {"notes": ["The valence bands are as high at the zone-boundary point k = (0.5, 0, 0), to within 0.01 eV.", "Spin–orbit coupling doesn't change the gap in r²SCAN on this structure, and so is taken not to change HSE06's.", "The remaining notes are on the crystal's structure and ground state.", "Its volume ends 5% smaller than in the measured structure from which it began. The calculation leaves out thermal and zero-point expansion."]}, "run_times": {"this_property": ["HSE06 single point with band energies (62 atoms, 20 k-points, bands at 7 k-points): 24 s on 32 vCPUs (AMD EPYC).", "r²SCAN single point, 2 runs (62 atoms): 16 s (16 k-points) and 32 s (72 k-points) on 16 vCPUs (Intel Xeon).", "r²SCAN single point with band energies, 3 runs (62 atoms, 16 k-points): from 15 s (bands at 17 k-points) to 25 s (bands at 48 k-points) on 16 vCPUs, summing to 61 s.", "r²SCAN+SOC single point with band energies (62 atoms, 16 k-points, with a search for the band edges over many further k-points): 51 s on 16 vCPUs (Intel Xeon).", "Together these used 55 vCPU-minutes.", "Of these, the runs added for a study of the band edges with spin–orbit coupling (methods run: r²SCAN, r²SCAN+SOC) used 43 vCPU-minutes.", "A calculation may also rest on runs that weren't added for it."]}}